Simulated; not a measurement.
{"formula": "TmAl3", "space_group": "Pm-3m", "property": "optical response and colour of a metal", "method": {"name": "r²SCAN", "program": "our DFT code", "known_error": "In our tests on 21 metals, its reflectance near 633 nm missed the measured one by 4 percentage points in the median, but by 19 to 28 in copper, TiN and AuAl₂, and in an earlier test by 38 in VN."}, "notes": ["The spectrum is that of independent particles, without local fields or spin–orbit coupling. The free electrons' damping isn't calculated, but taken as 0.1 eV. The transitions between bands are smeared by 0.1 eV, and their lifetimes, which would smooth peaks and dips, are left out.", "A reflectance is a flat surface's at normal incidence, and the colour is that of its mirror reflection in daylight. They and ε are means over polarisations. The film is free-standing and has that mean ε, and the sunlight is AM1.5G. The sphere is far smaller than the wavelength, and a value for a range is a mean over photon energy.", "The 4f electrons of Tm are held in the core, so every transition from or to them is missing.", "The lowest plasmon is taken as the first energy at which ε₁ rises through zero with an ε₂ under 2, or under 5 if that zero is sharp. The strongest peak of energy loss can lie far higher. Over 8 eV ε₁ often grazes zero, so the plasmon can be many eV wide, and another zero could have counted. Its energy hasn't been tested against measurement.", "The remaining notes are on the crystal's structure and ground state.", "Tm is calculated as trivalent, with its 4f electrons held in the core, so their moment and levels are left out. Its PAW file is pslibrary's, regenerated with an added f projector that was set by agreement with VASP."], "values": {"unscreened_plasma_energy_of_free_electrons_eV": 6.15, "lowest_plasmon_eV": 15.4, "interband_onset_eV": null, "reflectance_percent": {"450 nm": 64, "550 nm": 62, "633 nm": 60, "650 nm": 60}, "permittivity_at_633_nm": {"ε1": 6.5, "ε2": 35}, "interband_ε2": {"0.5 eV": 4.5, "0.75 eV": 6.8, "1 eV": 12, "1.25 eV": 16, "1.5 eV": 17, "2 eV": 34, "3 eV": 22, "5 eV": 7.6}, "colour_CIELAB": {"L*": 83, "a*": -1, "b*": -2, "C*": 2}, "sunlight_absorbed_by_an_opaque_piece_percent": 39, "daylight_through_a_10_nm_film_percent": 12, "absorption_of_a_small_sphere_in_water_um2_per_um3": {"400 to 700 nm": 8.8, "700 to 1350 nm": 5.4}, "mean_interband_ε2_from_800_to_2500_nm": 11}, "structure": {"cell": {"a": 4.195}, "sites": [["Tm", "1a", 0, 0, 0], ["Al", "3c", 0, 0.5, 0.5]], "relaxed_in": "r²SCAN", "starting_structure": "a calculated one from the Materials Project"}, "ground_state": {"method": "r²SCAN", "program": "our DFT code", "energy_above_hull_meV_per_atom": 0, "magnetic_order_without_4f_moments": "none"}, "notes_on_the_results": {"notes": ["The mean ε₁ first rises through zero at 1.11 eV, but with an ε₂ of 17 that is too damped to count as a plasmon. The lowest zero that is sharp, or has little loss, is the plasmon at 15.40 eV.", "Up to 8 eV, the mean ε₂ of the transitions between bands has a local peak of 36 at 1.9 eV. It is already over 1 at 0.3 eV, the lowest energy that is looked at, so no onset is given. A clear window, in which it stays under 1 just above the plasmon, is looked for only where the plasmon lies under 5 eV.", "Between 0.5 and 5 eV, a small sphere of it in water absorbs with its most prominent peak at 1.05 eV, where its cross-section for each volume is 6.9 μm² per μm³ and ε is −2.9 + 16i. By 5 eV that cross-section has risen further, to 65. The sphere's plasmon needs ε₁ near −3.5 and a small ε₂."]}, "run_times": {"this_property": ["Our DFT code, r²SCAN single point with independent-particle optics (4 atoms, 864 k-points, 28 empty bands): 22 s on 4 vCPUs (AMD EPYC)."]}}